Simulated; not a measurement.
{"formula": "BaCa2(AsO4)2", "space_group": "R-3", "property": "quasiparticle band gap", "method": {"name": "G₀W₀ from r²SCAN, without phonons or spin–orbit coupling, but for the values that name the coupling", "program": "dft", "known_error": "In our tests on 11 crystals to which it gave over 7 eV, G₀W₀ from r²SCAN missed the measured band gap by 0.45 eV on average and by up to 0.9, and was too wide in all five oxides and too narrow in three of four fluorides."}, "notes": ["For the gap with spin–orbit coupling, each band edge is moved as the coupling moves it in r²SCAN.", "Excitons absorb light below this gap: by some tens of meV in a covalent semiconductor, by up to several tenths of an eV in an oxide, and by 1 to 4 eV where molecular ions or separate groups, such as NO₂⁻ or VO₄³⁻, hold them.", "The DFT code gives the quasiparticle levels, and our own scripts extrapolate them in plane waves and k-points and interpolate them onto a denser mesh of k-points.", "Coordinates of k are in the reciprocal axes of the conventional cell."], "structure": {"cell": {"a": 5.529, "c": 19.916}, "sites": [["Ba", "3a", 0, 0, 0], ["Ca", "6c", 0, 0, 0.2009], ["As", "6c", 0, 0, 0.4111], ["O", "6c", 0, 0, 0.3266], ["O", "18f", 0.0118, 0.4243, 0.227]], "relaxed_in": "r²SCAN", "starting_structure": "a calculated one, made by putting other elements into a structure from the Materials Project or the Crystallography Open Database and relaxing it with the learned potential PET-OMat"}, "values": {"band_gap_eV": 7.06, "gap_type": "indirect", "valence_top_at": "zone-boundary point k = (0, 0, 1.5)", "conduction_bottom_at": "Γ", "least_direct_gap_eV": 7.2, "least_direct_gap_at": "Γ", "numerical_error_eV": 0.07, "quasiparticle_weight_at_valence_top": 0.78, "quasiparticle_weight_at_conduction_bottom": 0.84, "gap_between_the_same_states_in_r²SCAN_eV": 4.84, "gap_between_the_same_states_with_bare_exchange_eV": 15.0, "band_gap_with_spin_orbit_eV": 7.05, "least_direct_gap_with_spin_orbit_eV": 7.19}, "ground_state": {"method": "r²SCAN", "program": "dft", "energy_above_hull_meV_per_atom": 19, "band_gap_eV": 4.84, "magnetic_order": "none"}, "notes_on_the_results": {"notes": ["On 32 k-points, with the screening and the empty bands cut off at 100 eV, G₀W₀'s gap is an unconverged 6.79 eV. Extrapolating the mesh, from 16 and 32 points, changes that by −0.01 eV. Extrapolating the basis, by runs with harder PAW files and cutoffs of up to 260 eV on a coarser mesh, and by a remainder that is fitted to higher cutoffs in small cells, changes it by +0.28 eV. The numerical error is about ±0.07 eV, mostly from the basis.", "Spin–orbit coupling changes r²SCAN's gap by under 0.02 eV."]}, "run_times": {"this_property": ["G₀W₀@r²SCAN quasiparticle energies with their ground state, 5 runs (13 atoms): from 9 s (4 k-points, 453 bands, 100 eV screening cutoff) to 45 s (4 k-points, 900 bands, 165 eV screening cutoff) on 4 vCPUs (Intel Xeon), summing to 1.9 min.", "G₀W₀@r²SCAN quasiparticle energies with their ground state (13 atoms, 4 k-points, 1,727 bands, 260 eV screening cutoff): 19 s on 16 vCPUs (Intel Xeon).", "r²SCAN single point with band energies (13 atoms, 4×4×4 k-mesh, bands at 2 k-points): 11 s on 4 vCPUs (Intel Xeon).", "r²SCAN+SOC single point with band energies (13 atoms, 4×4×4 k-mesh, with a search for the band edges over many further k-points): 11 s on 16 vCPUs (Intel Xeon).", "Together these used 16 vCPU-minutes."]}}